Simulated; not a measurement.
{"formula": "LiSrSb", "space_group": "Pnma", "property": "surface energy and band edges", "of": {"face": "(1 0 1)", "termination": "Sb, with 2 Sr at 0.14 Å beneath it as cut"}, "method": {"name": "r²SCAN+rVV10 on a slab, with HSE06 for the band edges that are marked so", "program": "dft", "known_error": "In our tests on ten faces, ionisation energies were on average 0.4 eV off in HSE06 and 0.8 in r²SCAN, and up to 1.1 and 1.7 too low (MgO), and seven faces' affinities 0.3 and 0.4 eV off on average, and up to 0.9 and 1.2; the surface energy is untested."}, "notes": ["The slab is bare and stoichiometric. A learned potential (PET-OMat) chose its cut and starting positions, from which r²SCAN+rVV10 relaxed it, with its middle held. A reconstruction may have been missed.", "The remaining notes are on the crystal's structure and ground state.", "Without spin–orbit coupling, a narrow gap in r²SCAN+rVV10 of a compound of Sb, Te, Hg or Tl can be too wide as well as too narrow.", "With spin–orbit coupling a gap in r²SCAN+rVV10 is usually too narrow, so it needn't be nearer the real one than the gap without."], "structure": {"cell": {"a": 8.026, "b": 4.814, "c": 8.43}, "sites": [["Li", "4c", 0.1588, 0.25, 0.0757], ["Sr", "4c", 0.0033, 0.25, 0.7079], ["Sb", "4c", 0.2767, 0.25, 0.4067]], "relaxed_in": "r²SCAN+rVV10", "starting_structure": "a measured one from the Crystallography Open Database", "slab": {"atoms": 36, "thickness_A": 17.4, "surface_cell": {"a": 4.81, "b": 11.64, "gamma": 90.0}}}, "values": {"surface_energy_J_per_m2": 0.78, "ionisation_energy_eV": 3.15, "electron_affinity_eV": 2.15, "ionisation_energy_hse06_eV": 3.2, "electron_affinity_hse06_eV": 2.02, "gap_at_face_eV": 1.0, "tensile_surface_stress_averaged_over_directions_N_per_m": 0.3, "outer_atoms_move_out_from_slab_middle_A": {"Sb": -0.15}}, "ground_state": {"method": "r²SCAN+rVV10", "program": "dft", "energy_above_hull_meV_per_atom": 0, "magnetic_order": "none"}, "notes_on_the_results": {"notes": ["The cut breaks 10.7 Sr–Sb (3.36 to 3.43 Å) and 3.6 Li–Sb (2.95 Å) bonds per nm², besides 10.7 Li–Sr (3.66 to 3.79 Å) contacts, for the two new faces together.", "The values leave out spin–orbit coupling, which takes the crystal's gap from 1.00 to 0.84 eV, and can move both band edges.", "Another cut of this face gives 0.82 J/m²."]}, "run_times": {"this_property": ["The learned potential PET-OMat, first guess at the structure, which DFT may not use (12 atoms): 12 s on 4 vCPUs (AMD EPYC).", "The learned potential PET-OMat, screening and relaxations of candidate slabs, 4 runs (at most 128 atoms): from 33 s (1 face) to 3.4 min (13 faces) on 16 vCPUs, summing to 5.5 min.", "r²SCAN+rVV10 relaxation in a fixed cell, 8 runs (cell with vacuum): from 8 s (24 atoms, 8 k-points, 5 steps) to 75 s (36 atoms, 15 k-points, 5 steps) on 16 vCPUs, summing to 4.5 min.", "r²SCAN+rVV10 single point, 8 runs (cell with vacuum): from 6 s (24 atoms, 10 k-points) to 60 s (36 atoms, 24 k-points) on 16 vCPUs, summing to 3.5 min.", "r²SCAN+rVV10 single point, 8 runs: from 12 s (12 atoms, 50 k-points) to 40 s (24 atoms, 8 k-points, cell with vacuum) on 4 vCPUs (Intel Xeon), summing to 3.4 min.", "r²SCAN+rVV10 single point with band energies, 4 runs (36 atoms, cell with vacuum): from 23 s (18 k-points, bands at 18 k-points) to 55 s (10 k-points, bands at 18 k-points) on 16 vCPUs, summing to 2.4 min.", "r²SCAN+rVV10 single point with band energies, 2 runs (12 atoms, bands at 1 k-point): 7 s (45 k-points) and 9 s (54 k-points) on 4 vCPUs (Intel Xeon).", "HSE06 single point with band energies (12 atoms, 54 k-points, bands at 2 k-points): 11 s on 16 vCPUs (AMD EPYC).", "HSE06 single point, 4 runs (24 atoms, cell with vacuum): from 23 s (6 k-points) to 34 s (8 k-points) on 16 vCPUs (AMD EPYC), summing to 1.9 min.", "Together these used 5.0 vCPU-hours.", "These runs were for 4 cuts of its faces together."]}}